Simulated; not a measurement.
{"formula": "C10H8N2O4Zn", "space_group": "P-1", "property": "band gap under pressure", "method": {"name": "r²SCAN+rVV10, from cells of slightly less and more volume with the shape and atoms relaxed, at 0 K", "program": "dft", "known_error": "In our tests of r²SCAN on nine mostly stiff crystals without moments, the gap's dE/d ln V was on average 1.0 eV from the measured one and its dE/dP 7 meV per GPa, though a soft crystal's error per GPa can be many times that."}, "notes": ["Its molecules, chains or layers are only weakly bound to one another, so the modulus, and any slope per GPa, is rough.", "The remaining notes are on the crystal's structure and ground state.", "The gap in r²SCAN+rVV10 is typically 20 to 30% too narrow, by our tests."], "caution": "Some of these results are doubtful; see the notes after them.", "structure": {"cell": {"a": 6.223, "b": 8.763, "c": 9.093, "alpha": 84.22, "beta": 78.48, "gamma": 82.01}, "sites": [["N", "2i", 0.0161, 0.4024, 0.269], ["N", "2i", 0.4757, 0.7549, 0.1152], ["H", "2i", 0.0217, 0.1881, 0.6536], ["H", "2i", 0.1012, 0.0688, 0.1347], ["H", "2i", 0.2178, 0.2799, 0.8262], ["H", "2i", 0.2884, 0.8232, 0.4765], ["H", "2i", 0.2658, 0.0139, 0.7284], ["H", "2i", 0.3333, 0.3398, 0.5286], ["H", "2i", 0.3136, 0.476, 0.2744], ["H", "2i", 0.3913, 0.16, 0.2502], ["Zn", "2i", 0.2459, 0.5782, 0.9602], ["C", "2i", 0.0206, 0.2492, 0.5442], ["C", "2i", 0.1635, 0.6773, 0.6684], ["C", "2i", 0.1537, 0.7572, 0.5268], ["C", "2i", 0.1931, 0.334, 0.4766], ["C", "2i", 0.1863, 0.4102, 0.3378], ["C", "2i", 0.2503, 0.9948, 0.1521], ["C", "2i", 0.2781, 0.8457, 0.1001], ["C", "2i", 0.3657, 0.1982, 0.8244], ["C", "2i", 0.3951, 0.0534, 0.773], ["C", "2i", 0.4107, 0.0442, 0.2139], ["O", "2i", 0.0098, 0.4771, 0.1336], ["O", "2i", 0.1403, 0.7897, 0.0422], ["O", "2i", 0.3172, 0.6721, 0.7419], ["O", "2i", 0.4934, 0.3849, 0.9394]], "relaxed_in": "r²SCAN+rVV10", "starting_structure": "a measured one from the Crystallography Open Database"}, "values": {"gap_slope_with_pressure_meV_per_GPa": 16.8, "gap_slope_with_log_volume_eV": -0.26, "least_direct_gap_slope_with_log_volume_eV": -0.26, "hydrostatic_bulk_modulus_GPa": 15.2}, "ground_state": {"method": "r²SCAN+rVV10", "program": "dft", "energy_above_hull_meV_per_atom": 327, "band_gap_eV": 3.04, "magnetic_order": "none"}, "notes_on_the_results": {"notes": ["With 2% less and more volume (steps of 0.02 in ln V), and the shape and atoms relaxed, the pressure changes by +0.33 and −0.27 GPa, which is a bulk modulus of 15.2 GPa. Each 1% of volume changes a by 0.23%, b by 0.27% and c by 0.47%, and the angles too.", "The r²SCAN+rVV10 gap changes by +6 meV when squeezed and by −4 meV when stretched, so dE/d ln V is −0.26 eV and dE/dP is 16.8 meV per GPa.", "The gap stays direct, so the least direct gap has nearly the same slope.", "A slope of under 1 eV in the volume is within the method's error, so even its sign is unsure.", "The remaining notes are on the crystal's structure and ground state.", "Its volume ends 8% smaller than in the measured structure from which it began. The calculation leaves out thermal and zero-point expansion."]}, "run_times": {"this_property": ["r²SCAN+rVV10 relaxation in a fixed cell, 11 runs (50 atoms, 90 k-points): from 25 s (1 step) to 1.9 min (8 steps) on 16 vCPUs, summing to 12 min.", "r²SCAN+rVV10 single point with band energies, 3 runs (50 atoms, 24 k-points, bands at 79 k-points): 21 to 28 s each on 16 vCPUs, summing to 77 s.", "Together these used 3.6 vCPU-hours."]}}